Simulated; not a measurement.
{"formula": "Np2H2TeS", "space_group": "P-3m1", "property": "band gap", "method": {"name": "HSE06, without phonons or spin–orbit coupling", "program": "dft", "known_error": "We have no test on such magnets, and in our tests on four magnetic dioxides of actinides HSE06 missed the measured gap by 0.3 eV on average."}, "notes": ["Whether the gap is direct is judged in the zone of the magnetic cell, which is twice as large as the crystal's primitive cell and folds its bands.", "Spin–orbit coupling, which is left out, splits the 5f bands of neptunium, and may change this gap markedly.", "HSE06 with spin–orbit coupling isn't set up here for magnets.", "The remaining notes are on the crystal's structure and ground state.", "A partly filled 5f shell has several states in r²SCAN, and a calculation can end in one that is up to 0.1 eV per atom above the lowest, with another gap and another ranking of the magnetic orders.", "The ground state's moments on neptunium are the spins alone, without the orbital moments that spin–orbit coupling brings. The real moments on neptunium, and their order, may be quite different, or they may vanish.", "r²SCAN puts the filled 5f levels of neptunium too high and the empty ones too low, so the real gap may be much wider than r²SCAN's.", "The ground state's two gaps alone don't show whether spin–orbit coupling has inverted the bands.", "r²SCAN can choose the wrong magnetic order, or give one to a crystal that really has none."], "caution": "The crystal's structure or ground state is in some doubt; see the notes after the results.", "values": {"band_gap_eV": 1.41, "gap_type": "direct", "least_direct_gap_eV": 1.41, "band_gap_with_spin_orbit_eV": null}, "structure": {"cell": {"a": 4.007, "c": 8.12}, "sites": [["Np", "2d", "1/3", "2/3", 0.2731], ["H", "2d", "1/3", "2/3", 0.7351], ["Te", "1a", 0, 0, 0], ["S", "1b", 0, 0, 0.5]], "relaxed_in": "r²SCAN", "starting_structure": "a calculated one from the Alexandria database"}, "ground_state": {"method": "r²SCAN", "program": "dft", "energy_above_hull_meV_per_atom": 14, "band_gap_eV": 0.5, "band_gap_with_spin_orbit_eV": 0.33, "magnetic_order": "antiferromagnetic", "kind_of_order_is_decided_in_this_method": false}, "notes_on_the_results": {"notes": ["The remaining notes are on the crystal's structure and ground state.", "Its orders lie further apart than couplings of spins could put them, mostly by their fillings of the 5f orbitals, so the order is in doubt."]}, "run_times": {"this_property": ["HSE06 single point with band energies, 2 runs (12 atoms, 36 k-points, bands at 5 k-points, spin-polarised): 3.9 to 4.7 min each on 16 vCPUs.", "PBEsol+U single point, 2 runs (12 atoms, 16 k-points, spin-polarised): 13 s each on 4 vCPUs (Intel Xeon).", "PBEsol+U search for the lowest filling of the orbitals (12 atoms, 16 k-points, spin-polarised, light settings): 18 s on 4 vCPUs (Intel Xeon).", "Together these used 2.3 vCPU-hours."]}}